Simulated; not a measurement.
{"formula": "Ge(SeO3)2", "space_group": "Pa-3", "property": "lattice thermal conductivity", "of": {"temperature_K": 300}, "method": {"name": "the phonons' Boltzmann equation with three-phonon, four-phonon and isotope scattering, and wave-like tunnelling between branches, on forces from r²SCAN", "program": "The DFT code, phono3py 4.13 and FourPhonon 1.3, with our own scripts for the force constants", "known_error": "Our test against measurement left out runs that failed such a check."}, "notes": ["The crystal is taken as perfectly ordered, and any mixing of its elements on one kind of site, as in a solid solution, would usually lower the conductivity, and greatly if their masses differ widely.", "Wavevectors q are in the reciprocal axes of the conventional cell.", "The remaining notes are on the crystal's structure and ground state.", "The gap in r²SCAN is typically 20 to 30% too narrow, by our tests."], "caution": "Some of these results are doubtful; see the notes after them.", "structure": {"cell": {"a": 7.799}, "sites": [["Ge", "4a", 0, 0, 0], ["Se", "8c", 0.3297, 0.3297, 0.3297], ["O", "24d", 0.0279, 0.7384, 0.4699]], "relaxed_in": "r²SCAN", "starting_structure": "a calculated one from the Materials Project"}, "values": {"conductivity_W_per_m_K": null}, "ground_state": {"method": "r²SCAN", "program": "dft", "energy_above_hull_meV_per_atom": 5, "magnetic_order": "none"}, "notes_on_the_results": {"notes": ["The conductivity isn't settled, since the mesh of phonons is too coarse for it.", "The solution itself came to 4.44 W/(m K), as a mean over directions. That and the figures below may be far off, and count as no values. The force constants were fitted to the forces in 40 randomly displaced supercells, with Born charges found by perturbation theory with r²SCAN.", "The heat capacity is 2.27 MJ/(m³ K). In displacements as large as classical thermal motion's, the cubic forces are 14% of the harmonic ones. The strongest bonds set that figure, which says little of a loosely held atom. Over all the modes, most of which carry little heat, the phonons' widths are on average 2.2% of their frequencies. Four-phonon collisions make 14% of the scattering of those that carry the heat.", "Half of the heat is carried by phonons below 42 cm⁻¹, and nine tenths below 156, in a spectrum that reaches 869 and whose widest gap runs from 352 to 450. Half is carried by free paths of over 57 nm, in modes that hold 0.43% of the heat capacity. Half is carried by phonons that are faster than 3.5 km/s, and half by those that live longer than 19 ps. These medians follow whichever modes still carry the heat, so more scattering can raise them.", "By frequency, in steps of 50 cm⁻¹ from zero, the shares of the heat are 63, 20, 6, 4, 1 and 3%, with 3% above 300. By branch, counted from the lowest at each wavevector, the first 6 carry 22, 30, 14, 8, 3 and 3%, and the other 102 together 20%.", "These are the 8 modes with the largest shares of the heat on this mesh of 125 wavevectors, each with its number of equivalent wavevectors, its frequency, speed and lifetime, and their joint share: branch 2 at q = (1/5, 0, 0), ×6, 32 cm⁻¹, 3.6 km/s, 56 ps, 14.7%; branch 3 at q = (1/5, 0, 0), ×6, 38 cm⁻¹, 4.2 km/s, 36 ps, 12.7%; branch 1 at q = (1/5, 0, 0), ×6, 32 cm⁻¹, 3.6 km/s, 42 ps, 11.0%; branch 2 at q = (1/5, 1/5, 0), ×12, 45 cm⁻¹, 3.6 km/s, 20 ps, 8.7%; branch 4 at q = (1/5, 1/5, 0), ×12, 61 cm⁻¹, 4.0 km/s, 9.1 ps, 5.1%; branch 1 at q = (1/5, 1/5, 0), ×12, 27 cm⁻¹, 2.1 km/s, 29 ps, 4.4%; branch 2 at q = (2/5, 0, 1/5), ×12, 49 cm⁻¹, 3.2 km/s, 11 ps, 3.2%; branch 2 at q = (1/5, 1/5, 1/5), ×8, 41 cm⁻¹, 2.5 km/s, 21 ps, 2.8%. The modes nearest Γ also stand for the longer waves that the mesh misses, so their shares, and those of the lowest frequencies, depend on the mesh.", "It would be 17% higher without four-phonon scattering, 1% higher with one isotope of each element, and the same by relaxation times, which treat every collision as resisting the flow. Tunnelling between modes gives 13% of it, or 0.57 W/(m K), which is left out of the shares of the heat above. Our own correction for the longest sound waves, which phono3py's mesh samples poorly, gives 20% of the conductivity. In grains of 100 nm, whose walls scatter every phonon, it is 2.84 W/(m K), or 64% as much. Of the heat in those grains, tunnelling aside, half is carried below 61 cm⁻¹ and nine tenths below 249, and the lowest three branches carry 47%. Tunnelling isn't calculated again for the mean values without four-phonon scattering, with one isotope of each element and in grains, but is held at 0.57 W/(m K).", "By the fitted force constants, the lowest optical mode at Γ is 65 cm⁻¹, with 75% of its kinetic energy on O and 25% on Se; and the lowest mode of the waves that double the cell, at M, is 49 cm⁻¹, with 42% of its kinetic energy on O, 36% on Se and 22% on Ge.", "A separate calculation of its harmonic spectrum, by frozen waves, found no imaginary mode at its own wavevectors.", "The remaining notes are on the crystal's structure and ground state.", "The crystal lies 5 meV per atom above another structure of this formula, one from the Materials Project in space group P2_1/c."]}, "run_times": {"this_property": ["Drawing of randomly displaced supercells: 2 s on 4 vCPUs (AMD EPYC).", "r²SCAN single point, 44 runs: from 14 s (108 atoms, 4 k-points) to 47 s (180 atoms, 4 k-points) on 16 vCPUs (AMD EPYC), summing to 19 min.", "r²SCAN DFPT permittivity and Born charges with their ground state (36 atoms, 3×3×3 k-mesh, further k-points of its own for the field's response): 17 s on 16 vCPUs (AMD EPYC).", "phono3py and FourPhonon, phonon Boltzmann transport with three-phonon scattering and randomly sampled four-phonon processes, after a fit of force constants to given forces (36 atoms, 125 three-phonon q-points): 1.9 min on 16 vCPUs (Intel Xeon).", "Together these used 5.7 vCPU-hours."]}}